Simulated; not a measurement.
{"material": "amorphous SiO₂/largely crystalline HfO₂ with an oxide layer of Ac, at 10.9×10¹⁴ cations/cm²", "family": "thinner and thicker dipole layers between amorphous silica and largely crystalline hafnia", "design": {"dopant": "Ac", "codopant": null, "share": 50, "cations": 12}, "added_cations_1e14_per_cm2": {"Ac": 10.88}, "method": "Learned potentials made this structure. NEP89 quenched the two films, and PET-MAD relaxed them, and then, with every mass set to 25 u, melted the middle of the stack at 5000 K, held it at 3200 K for 4.5 ps, cooled it to 1400 K in 9 ps and then to 100 K, and relaxed it. r²SCAN at 500 eV (PAW, Γ point, dipole correction) then relaxed it for up to 12 steps, towards 0.12 eV/Å. Atoms tagged 0 stayed where the potentials put them, and those tagged 2 moved as one body. The undoped stacks' and crystalline oxides' values were calculated beforehand in the DFT code, with the same PAW files. A threshold shift is the vacuum step of a blank, which is the same stack with a layer of HfO₂, less this stack's. The blank's layer has as many cations as this one. What HSE06 adds to the blank is taken from a blank with eight. No cell was tested for whether bonds still join the silica to the hafnia.", "check_against_measurements": "At this dose the method failed its check. With La, Al and Y, mean shifts from the blank were 0.37 V off, where predicting no shift gives 0.29, though the three came out in the measured order. From the stack with no layer, which wasn't the check's zero, they were 0.20 V off. The measured values were interpolated or scaled from other doses, and the other elements and quantities are unchecked at this one. No measured shift was compared for Ac.", "limits": "There is no silicon channel, gate metal or fixed charge, and the layer was put at the interface by hand. The potentials have no explicit long-range electrostatics. PET-MAD's energies favour large dipoles more than r²SCAN's do, so it probably exaggerates differences between layers. The slab's free faces can set its gap. The melt's height is fixed by an assumed volume for each oxide, which the added thickness mostly repeats.", "note": "This is one small glass. Its step scatters from glass to glass by 0.6 to 1.2 V, depending on the layer, so only the mean of many is a prediction. A state's shares are as the DFT code divides it among the atoms, and another division would give other shares.", "zero_of_the_shifts": "The blank only adds HfO₂ to HfO₂, which should shift nothing, yet its vacuum step lies 0.41 ± 0.05 V from that of the stack with no layer, for an unknown cause. So the zero of these shifts is unsure by about that much, and those from the blank were mostly more negative than the measured ones.", "threshold_shift_of_all_cells_V": {"mean": -0.761, "standard_error": 0.081, "cells": 127, "mean_from_the_stack_with_no_layer": -0.349}, "r2SCAN": {"vacuum_step_hafnia_less_silica_eV": -1.593, "slab_gap_eV": 3.422, "highest_filled_state_shares": {"O": 0.96, "Si": 0.02, "Hf": 0.0, "Ac": 0.02}, "lowest_empty_state_shares": {"O": 0.4, "Si": 0.0, "Hf": 0.6, "Ac": 0.0}, "threshold_shift_V": 1.499, "largest_force_left_eV_per_angstrom": 0.353, "dopants": {"Ac": {"effective_coordination_number": 5.42, "oxygen_bond_angstrom": 2.529, "share_of_its_oxygens_on_Si": 0.55, "share_of_its_oxygens_on_Hf": 0.21}}, "Si_O_Si_bridges": 41, "oxygens_on_one_Si": 14, "O_O_bonds": 0}, "structure_from_the_learned_potentials": {"cell_angstrom": [10.5, 10.5, 32.0], "elements": "O O O O Si O O Si O O O Si O O Si O O Si O O O O O O O O O O Si O Si O Si O O Si O Si O O O O Si O Si O O Si O O Si Si Si O O Si O O O O O Si Si O Si Si O Si Si Si O O O O O O O O O O O Hf Hf O Hf Hf O O O O O O O O O O O O O Hf O Hf O Hf O O O Hf O O O O Hf O O O O O Hf O Hf O Hf Hf Hf Hf Hf Hf Hf Hf O O O Hf Hf O O Hf O O O Hf O Hf Ac Ac Ac O O O Ac O O O O Ac Ac O Ac O O Ac Ac O O O O O Ac O O O Ac Ac", "tags": "101111010100111100110011010010011000100010010101010101110000000101001001112111112221212111222121222222121211122211112212112111112122122222221112111111111111111111111111111111", "positions_angstrom": [[1.333, 1.922, 10.136], [8.316, 8.392, 5.646], [5.386, 3.678, 11.636], [0.966, 9.492, 12.537], [2.57, 2.021, 11.19], [10.398, 3.413, 12.595], [6.318, 6.711, 5.467], [4.105, 4.555, 11.201], [1.421, 1.264, 5.721], [6.343, 1.576, 10.162], [6.534, 1.057, 6.146], [5.37, 5.598, 6.159], [5.371, 9.62, 10.495], [4.278, 4.974, 9.67], [2.274, 5.75, 15.836], [9.443, 1.222, 11.298], [9.181, 1.003, 5.787], [1.27, 0.757, 9.018], [8.138, 7.364, 12.438], [7.831, 3.114, 11.933], [0.269, 9.429, 5.922], [5.67, 9.144, 5.954], [1.681, 4.348, 15.254], [3.758, 7.512, 9.4], [2.613, 5.385, 7.762], [8.456, 8.177, 14.824], [7.86, 4.992, 8.323], [8.038, 2.604, 7.504], [8.362, 6.775, 14.015], [3.978, 0.631, 5.922], [2.709, 4.539, 6.378], [8.696, 6.139, 10.27], [4.62, 8.184, 10.612], [3.137, 3.019, 6.675], [5.168, 0.045, 8.219], [8.206, 8.943, 8.546], [1.439, 9.851, 9.908], [0.126, 0.5, 6.305], [1.202, 4.577, 5.786], [2.591, 0.856, 8.091], [2.757, 3.644, 11.315], [9.595, 8.329, 7.967], [6.825, 8.054, 6.228], [5.988, 7.22, 10.924], [2.78, 1.459, 6.59], [3.85, 1.278, 10.457], [8.992, 4.563, 5.984], [7.668, 7.252, 10.88], [10.44, 6.802, 5.993], [6.073, 1.466, 12.832], [10.389, 5.257, 6.466], [1.681, 8.852, 11.23], [3.793, 6.082, 8.603], [1.114, 7.369, 11.027], [9.608, 3.702, 10.099], [6.399, 2.41, 11.563], [3.939, 5.173, 5.49], [8.042, 10.459, 7.98], [7.034, 8.044, 7.857], [0.086, 0.824, 7.917], [4.993, 6.322, 7.559], [9.786, 8.22, 6.352], [7.77, 4.099, 6.974], [8.108, 8.697, 10.168], [9.235, 4.966, 9.193], [5.134, 0.544, 9.759], [6.305, 4.276, 6.315], [5.329, 0.082, 6.596], [9.417, 2.803, 11.454], [7.97, 1.132, 6.869], [10.423, 5.112, 8.101], [3.377, 8.65, 11.636], [4.307, 8.844, 21.069], [2.311, 2.162, 21.383], [5.78, 7.096, 26.479], [9.773, 8.826, 20.816], [10.256, 3.597, 22.636], [7.369, 3.592, 22.583], [3.112, 0.086, 19.085], [1.763, 7.377, 22.021], [8.542, 1.845, 24.716], [1.822, 8.842, 26.105], [4.408, 0.093, 25.006], [4.884, 5.329, 20.822], [9.656, 3.595, 25.006], [6.151, 5.277, 22.448], [5.82, 5.34, 24.523], [9.023, 3.979, 18.979], [7.452, 2.066, 20.524], [3.501, 6.974, 19.181], [8.221, 7.091, 26.531], [2.97, 0.093, 26.529], [3.293, 5.343, 24.717], [4.682, 7.015, 22.851], [0.529, 7.095, 26.477], [1.791, 10.337, 22.068], [5.78, 3.592, 26.48], [0.572, 8.841, 24.52], [2.97, 3.592, 26.533], [1.821, 5.342, 26.105], [8.221, 0.092, 26.529], [7.074, 8.842, 26.106], [8.033, 10.373, 18.745], [1.822, 1.841, 26.105], [9.85, 7.126, 22.897], [0.57, 5.343, 24.519], [9.851, 0.086, 22.888], [0.481, 8.894, 22.442], [2.387, 5.009, 21.48], [3.293, 1.844, 24.716], [8.544, 8.842, 24.716], [8.541, 5.344, 24.715], [8.488, 7.111, 21.258], [9.882, 1.657, 20.767], [9.122, 1.064, 14.395], [7.2, 8.618, 20.733], [8.221, 3.594, 26.533], [5.82, 1.835, 24.523], [3.513, 6.886, 21.144], [0.57, 1.834, 24.521], [3.686, 3.552, 20.867], [4.689, 0.159, 22.844], [7.073, 1.841, 26.107], [5.921, 8.849, 22.381], [3.482, 0.261, 21.044], [0.71, 5.522, 22.395], [0.607, 1.659, 22.329], [8.774, 3.69, 20.966], [4.407, 3.594, 25.009], [6.168, 1.884, 22.346], [2.97, 7.092, 26.53], [5.821, 8.841, 24.523], [6.062, 0.981, 15.821], [9.658, 0.094, 25.004], [7.073, 5.343, 26.107], [3.293, 8.843, 24.716], [0.53, 3.595, 26.475], [4.408, 7.095, 25.006], [5.78, 0.094, 26.479], [0.529, 0.093, 26.477], [7.181, 7.081, 22.75], [8.421, 10.467, 20.68], [7.455, 5.406, 20.767], [9.658, 7.094, 25.004], [5.458, 5.489, 18.248], [9.46, 5.524, 16.975], [0.852, 2.193, 14.591], [9.965, 5.572, 20.889], [1.287, 6.422, 16.948], [4.76, 3.566, 22.771], [4.232, 1.741, 17.464], [6.202, 3.398, 17.21], [2.373, 6.757, 14.532], [9.75, 5.983, 14.205], [3.843, 5.687, 16.339], [4.852, 6.646, 14.175], [9.144, 9.921, 12.729], [4.651, 8.858, 16.872], [4.307, 0.146, 13.928], [7.416, 6.751, 17.425], [7.155, 0.09, 22.296], [1.118, 5.701, 12.66], [8.053, 2.147, 18.004], [9.201, 3.322, 16.119], [5.624, 8.779, 14.203], [3.796, 5.756, 12.198], [3.773, 3.618, 18.91], [2.849, 1.12, 15.664], [2.651, 8.549, 17.762], [7.151, 5.759, 14.393], [2.429, 1.49, 12.69], [4.847, 1.776, 20.764], [6.952, 9.061, 16.552], [7.386, 2.751, 14.66]]}, "structure_after_r2SCAN": {"cell_angstrom": [10.5, 10.5, 32.0], "elements": "O O O O Si O O Si O O O Si O O Si O O Si O O O O O O O O O O Si O Si O Si O O Si O Si O O O O Si O Si O O Si O O Si Si Si O O Si O O O O O Si Si O Si Si O Si Si Si O O O O O O O O O O O Hf Hf O Hf Hf O O O O O O O O O O O O O Hf O Hf O Hf O O O Hf O O O O Hf O O O O O Hf O Hf O Hf Hf Hf Hf Hf Hf Hf Hf O O O Hf Hf O O Hf O O O Hf O Hf Ac Ac Ac O O O Ac O O O O Ac Ac O Ac O O Ac Ac O O O O O Ac O O O Ac Ac", "tags": "101111010100111100110011010010011000100010010101010101110000000101001001112111112221212111222121222222121211122211112212112111112122122222221112111111111111111111111111111111", "positions_angstrom": [[1.298, 1.897, 10.155], [8.316, 8.392, 5.646], [5.318, 3.602, 11.668], [0.753, 9.584, 12.427], [2.56, 2.047, 11.176], [10.306, 3.25, 12.6], [6.318, 6.711, 5.467], [4.115, 4.545, 11.147], [1.421, 1.264, 5.721], [6.3, 1.649, 10.03], [6.534, 1.057, 6.146], [5.37, 5.598, 6.159], [5.329, 9.654, 10.493], [4.353, 4.955, 9.615], [2.498, 5.642, 15.603], [9.196, 1.237, 11.125], [9.181, 1.003, 5.787], [1.27, 0.757, 9.018], [8.103, 7.344, 12.366], [7.812, 3.349, 11.663], [0.269, 9.429, 5.922], [5.67, 9.144, 5.954], [1.7, 4.278, 15.148], [3.726, 7.514, 9.379], [2.613, 5.385, 7.762], [8.732, 8.128, 14.699], [7.86, 4.992, 8.323], [8.038, 2.604, 7.504], [8.44, 6.761, 13.902], [3.978, 0.631, 5.922], [2.709, 4.539, 6.378], [8.668, 6.156, 10.22], [4.55, 8.219, 10.599], [3.137, 3.019, 6.675], [5.168, 0.045, 8.219], [8.206, 8.943, 8.546], [1.445, 9.832, 9.843], [0.126, 0.5, 6.305], [1.202, 4.577, 5.786], [2.591, 0.856, 8.091], [2.733, 3.675, 11.19], [9.595, 8.329, 7.967], [6.825, 8.054, 6.228], [5.945, 7.258, 10.892], [2.78, 1.459, 6.59], [3.828, 1.295, 10.434], [8.992, 4.563, 5.984], [7.626, 7.25, 10.829], [10.44, 6.802, 5.993], [6.378, 1.459, 12.69], [10.389, 5.257, 6.466], [1.557, 8.882, 11.228], [3.793, 6.082, 8.603], [1.107, 7.363, 11.001], [9.753, 3.751, 10.077], [6.46, 2.46, 11.435], [3.939, 5.173, 5.49], [8.042, 10.459, 7.98], [7.034, 8.044, 7.857], [0.086, 0.824, 7.917], [4.993, 6.322, 7.559], [9.786, 8.22, 6.352], [7.77, 4.099, 6.974], [8.068, 8.706, 10.149], [9.235, 4.966, 9.193], [5.107, 0.574, 9.74], [6.305, 4.276, 6.315], [5.329, 0.082, 6.596], [9.38, 2.791, 11.355], [7.97, 1.132, 6.869], [10.423, 5.112, 8.101], [3.329, 8.687, 11.638], [4.864, 9.118, 20.652], [2.855, 2.41, 20.97], [6.331, 7.361, 26.042], [10.314, 9.06, 20.37], [10.781, 3.85, 22.222], [7.866, 3.836, 22.189], [3.723, 0.353, 18.605], [2.278, 7.627, 21.664], [9.094, 2.11, 24.28], [2.374, 9.107, 25.668], [4.96, 0.358, 24.569], [5.402, 5.651, 20.378], [10.208, 3.86, 24.569], [6.666, 5.549, 22.0], [6.372, 5.605, 24.086], [9.372, 4.078, 18.608], [7.989, 2.229, 20.221], [3.805, 7.368, 18.806], [8.773, 7.356, 26.094], [3.521, 0.358, 26.093], [3.845, 5.608, 24.281], [5.2, 7.289, 22.45], [1.08, 7.36, 26.04], [2.292, 10.57, 21.502], [6.331, 3.857, 26.044], [1.123, 9.106, 24.083], [3.522, 3.857, 26.096], [2.373, 5.607, 25.668], [8.772, 0.357, 26.092], [7.626, 9.107, 25.67], [8.592, 10.59, 18.387], [2.374, 2.106, 25.668], [10.343, 7.379, 22.454], [1.122, 5.608, 24.082], [10.395, 0.338, 22.472], [1.005, 9.143, 21.979], [2.914, 5.285, 21.127], [3.844, 2.109, 24.28], [9.096, 9.107, 24.279], [9.093, 5.609, 24.278], [8.986, 7.359, 20.779], [10.447, 1.893, 20.344], [8.954, 0.98, 14.517], [7.725, 8.9, 20.333], [8.772, 3.859, 26.096], [6.372, 2.1, 24.086], [4.0, 7.173, 20.713], [1.121, 2.099, 24.084], [4.196, 3.845, 20.499], [5.194, 0.441, 22.422], [7.624, 2.106, 25.67], [6.452, 9.108, 21.944], [4.026, 0.53, 20.544], [1.202, 5.786, 21.931], [1.155, 1.906, 21.869], [9.278, 3.904, 20.556], [4.959, 3.859, 24.572], [6.688, 2.119, 21.924], [3.522, 7.357, 26.094], [6.372, 9.106, 24.086], [5.906, 1.094, 15.681], [10.21, 0.359, 24.567], [7.624, 5.608, 25.67], [3.844, 9.108, 24.279], [1.081, 3.86, 26.038], [4.96, 7.36, 24.569], [6.332, 0.359, 26.042], [1.08, 0.358, 26.04], [7.702, 7.349, 22.306], [8.966, 10.72, 20.293], [7.999, 5.625, 20.414], [10.21, 7.358, 24.567], [5.692, 5.902, 17.677], [9.815, 5.653, 16.723], [0.735, 1.98, 14.555], [10.498, 5.824, 20.404], [1.71, 6.441, 16.799], [5.282, 3.854, 22.382], [4.212, 2.29, 16.915], [6.436, 3.703, 16.705], [2.5, 6.72, 14.352], [9.738, 5.841, 14.011], [4.077, 5.277, 15.84], [4.988, 6.908, 13.958], [8.746, 9.979, 12.703], [4.987, 8.166, 16.28], [4.503, 0.225, 13.753], [7.866, 7.035, 17.331], [7.678, 0.323, 21.942], [1.192, 5.587, 12.552], [8.129, 2.315, 17.666], [9.39, 3.39, 15.854], [6.148, 9.065, 13.822], [3.83, 5.774, 12.101], [4.122, 3.996, 18.594], [2.79, 0.649, 15.621], [2.947, 8.854, 17.162], [7.175, 5.848, 14.369], [2.507, 1.572, 12.693], [5.383, 2.078, 20.34], [7.258, 9.223, 16.27], [7.498, 3.137, 14.444]]}, "run_times": ["melt and quench of 2 cells with the learned potential PET-MAD, 64 runs (174 atoms): 2,699 to 5,147 s each on 4 vCPUs (AMD EPYC, Intel Xeon).", "r²SCAN relaxation, 128 runs (174 atoms): 419 to 4,135 s each on 16 vCPUs (AMD EPYC, Intel Xeon).", "a step, with no result as it stopped with an error, 8 runs: 7 to 9 s each on 16 vCPUs (AMD EPYC, Intel Xeon)."]}